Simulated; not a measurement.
{"formula": "Bi2MoSbO8", "space_group": "Cmmm", "property": "refractive index and optical absorption", "method": {"name": "r²SCAN+U by independent particles, moved to HSE06's gap, without excitons, local fields, phonons or spin–orbit coupling", "program": "dft", "known_error": "We have no test on magnets, and in our tests on 54 other crystals with direct gaps over 1.2 eV, it missed the refractive index measured below the gap by 3% on average."}, "notes": ["In a magnet one shift for all transitions is crude, and those within an ion's own shell, which colour many such crystals, are missing. With Bi, spin–orbit coupling could lower the edge by anything from almost nothing to about 1.2 eV, and no value from this spectrum is corrected for that. If p, d or f levels of Bi and Sb form a band edge, spin–orbit coupling mixes them, which can brighten a weak or forbidden transition, though not one that parity forbids, and can shrink the spread between polarisations.", "Spin–orbit coupling, which is left out, may change the gap and this spectrum.", "The onsets share the error of HSE06's gap. In our one test on a magnet of a 4d or 5d metal HSE06's gap was about 2 eV wider than the measured one, and in 44 magnetic insulators of 3d metals it missed by 0.7 eV on average.", "The remaining notes are on the crystal's structure and ground state.", "The gap in r²SCAN+U may be too narrow, but a U on Mo or W can also open a gap in a crystal that is really a metal.", "r²SCAN+U can choose the wrong magnetic order, or give one to a crystal that really has none.", "A U can give moments to a compound with one d electron that really has none, as it does the metal SrVO₃, and VO₂, whose ions really pair."], "caution": "Some of these results are doubtful; see the notes after them.", "values": {"refractive_index_at_long_wavelengths": 2.49, "electronic_permittivity": 6.2, "refractive_index_at_589_nm": 2.79, "refractive_index_at_589_nm_by_polarisation": {"along a": 3.09, "along b": 2.49, "along c": 2.74}, "birefringence_at_long_wavelengths": 0.42, "birefringence_at_589_nm": 0.595, "abbe_number": null, "onset_of_direct_absorption_at_1_per_μm_eV": 2.3, "onset_above_band_gap_eV": 0.61, "onset_of_direct_absorption_at_10_per_μm_eV": 2.68, "direct_absorption_at_589_nm_per_μm": 0, "efficiency_of_an_ideal_solar_cell_0.5_μm_thick_by_direct_absorption_percent": 11.7}, "structure": {"cell": {"a": 7.128, "b": 7.236, "c": 6.557}, "sites": [["Bi", "4k", 0, 0, 0.2512], ["Mo", "2b", 0.5, 0, 0], ["Sb", "2c", 0.5, 0, 0.5], ["O", "4g", 0.2423, 0, 0], ["O", "4h", 0.2184, 0, 0.5], ["O", "8n", 0, 0.3266, 0.2569]], "relaxed_in": "r²SCAN+U (U = 2.7 eV on Mo)", "starting_structure": "a calculated one from the Alexandria database"}, "ground_state": {"method": "r²SCAN+U", "program": "dft", "energy_above_hull_meV_per_atom": 143, "magnetic_order": "antiferromagnetic"}, "notes_on_the_results": {"notes": ["Every transition is moved up by 0.58 eV, which makes the least direct gap 2.14 eV, as in HSE06. The band gap in HSE06 is 1.68 eV, and without phonons nothing is absorbed between the two.", "The transition across r²SCAN+U's least direct gap is weak: its Kane energy 2|p|²/m is 0.03 eV, as a mean over polarisations (0.06 along a, 0.02 along b and 0.00 along c). The first transition at that point whose mean Kane energy is 1 eV or more lies 0.44 eV higher.", "Some polarisation reaches 1 per μm at 2.28 eV, and at 2.37 eV all of them do, a spread of 0.09 eV. By axis, it is first reached at 2.37 eV along a, 2.30 eV along b and 2.28 eV along c.", "Up to 9 eV, the mean ε₂, smoothed by 0.1 eV, has peaks of 4.0 at 2.9 eV, 6.9 at 5.5 eV and 6.0 at 7.2 eV.", "The mean index rises by 0.3033 from 656 to 486 nm, for an Abbe number of 5.9, which doesn't count, since the crystal absorbs at or near those wavelengths.", "Sunlight (AM1.5G) offers 22.9 mA/cm² above the band gap of 1.68 eV, of which a film 500 nm thick on a mirror, with no reflection at its front, absorbs 9.4 by direct transitions. With only the radiative loss of a perfect absorber with that gap, a film's efficiency would be 11.7%. With so indirect a gap a real film also absorbs with a phonon's help, as silicon does, and could be far more efficient.", "HSE06 can hold up moments and open a false gap in a compound of a 4d or 5d metal that is really a metal, as many ruthenates and molybdates are."]}, "run_times": {"this_property": ["HSE06 single point with band energies, 2 runs (24 atoms, 3×3×3 k-mesh, bands at 7 k-points, spin-polarised): 53 to 54 s each on 16 vCPUs (AMD EPYC).", "PBEsol+U single point, 2 runs (24 atoms, 2×2×2 k-mesh, spin-polarised): 10 to 11 s each on 4 vCPUs (AMD EPYC).", "PBEsol+U search for the lowest filling of the orbitals (24 atoms, 2×2×2 k-mesh, spin-polarised, light settings): 10 s on 4 vCPUs (AMD EPYC).", "r²SCAN+U single point with independent-particle optics (24 atoms, 128 k-points, 190 bands, k·p interpolation between the k-points, spin-polarised): 93 s on 16 vCPUs (AMD EPYC).", "r²SCAN+U single point with independent-particle optics (24 atoms, 128 k-points, 1 k-point for the optics, 45 empty bands, spin-polarised): 26 s on 16 vCPUs (AMD EPYC).", "Together these used 62 vCPU-minutes."]}}